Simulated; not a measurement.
{"material": "amorphous SiO₂/largely crystalline HfO₂ with an oxide layer of 75% Ge and 25% Nb", "family": "dipole layers between amorphous silica and largely crystalline hafnia", "design": {"dopant": "Nb", "codopant": "Ge", "share": 75}, "added_cations_1e14_per_cm2": {"Ge": 5.44, "Nb": 1.81}, "method": "Learned potentials made this structure. NEP89 quenched the two films, and PET-MAD relaxed them, and then, with every mass set to 25 u, melted the middle of the stack at 5000 K, held it at 3200 K for 4.5 ps, cooled it to 1400 K in 9 ps and then to 100 K, and relaxed it. r²SCAN at 500 eV (PAW, Γ point, dipole correction) then relaxed it for up to 12 steps, towards 0.12 eV/Å. Atoms tagged 0 stayed where the potentials put them, and those tagged 2 moved as one body. The undoped stacks' and crystalline oxides' values were calculated beforehand in the DFT code, with the same PAW files. A threshold shift is the vacuum step of a blank, which is the same stack with a layer of HfO₂, less this stack's.", "check_against_measurements": "This method missed its check: for six elements, differences between mean shifts were 0.32 V off, where 0.25 was allowed and predicting no change gives 0.44. That supports a large change's direction, and not its size. The other quantities are unchecked. No measured shift was compared for Ge. No measured shift was compared for Nb.", "limits": "There is no silicon channel, gate metal or fixed charge, and the layer was put at the interface by hand. The potentials have no explicit long-range electrostatics. PET-MAD's energies favour large dipoles more than r²SCAN's do, so it probably exaggerates differences between layers. The slab's free faces can set its gap. The melt's height is fixed by an assumed volume for each oxide, which the added thickness mostly repeats.", "note": "This is one small glass. Its step scatters from glass to glass by 0.6 to 1.2 V, depending on the layer, so only the mean of many is a prediction. A state's shares are as the DFT code divides it among the atoms, and another division would give other shares.", "zero_of_the_shifts": "The blank only adds HfO₂ to HfO₂, which should shift nothing, yet its vacuum step lies 0.26 ± 0.05 V from that of the stack with no layer, for an unknown cause. So the zero of these shifts is unsure by about that much, and those from the blank were mostly more negative than the measured ones. This layer's mean shift is negative from the blank and positive from the stack with no layer, so the calculation doesn't show which way it moves a threshold.", "threshold_shift_of_all_cells_V": {"mean": -0.084, "standard_error": 0.078, "cells": 128, "mean_from_the_stack_with_no_layer": 0.18}, "r2SCAN": {"vacuum_step_hafnia_less_silica_eV": -1.05, "slab_gap_eV": 3.503, "highest_filled_state_shares": {"Si": 0.0, "O": 0.96, "Hf": 0.04, "Ge": 0.0, "Nb": 0.0}, "lowest_empty_state_shares": {"Si": 0.01, "O": 0.36, "Hf": 0.04, "Ge": 0.05, "Nb": 0.54}, "threshold_shift_V": -0.972, "largest_force_left_eV_per_angstrom": 0.113, "dopants": {"Ge": {"effective_coordination_number": 4.12, "oxygen_bond_angstrom": 1.774, "share_of_its_oxygens_on_Si": 0.17, "share_of_its_oxygens_on_Hf": 0.65}, "Nb": {"effective_coordination_number": 4.63, "oxygen_bond_angstrom": 1.912, "share_of_its_oxygens_on_Si": 0.1, "share_of_its_oxygens_on_Hf": 0.5}}, "Si_O_Si_bridges": 44, "oxygens_on_one_Si": 8, "O_O_bonds": 0}, "structure_from_the_learned_potentials": {"cell_angstrom": [10.5, 10.5, 29.0], "elements": "Si O O Si O O Si O O O O O O O O O O O Si Si O Si O O O O Si Si O O Si O O Si Si O Si O Si Si O O O O Si Si O O O O O O O Si Si O O O Si Si Si O O Si O O O Si O O O Si O Hf Hf O Hf O O O Hf O O Hf O O O O O O Hf Hf Hf O O O O Hf O Hf Hf O O Hf Hf O O Hf O Hf Hf O Hf O Hf O Hf O O O O O Hf O O Hf O O O Hf O O O O O O O O O O O Hf O Hf O Ge O O Nb O O Ge O O Nb Ge Ge O O O Ge O O O O O O Ge O", "tags": "1101100101110010011011110110010001000101000001111001001000110110100010101112221221122122211212112222111212211222211211112211221211212112212211121111111111111111111111111", "positions_angstrom": [[2.842, 9.259, 10.902], [3.56, 6.628, 9.706], [6.627, 9.704, 5.3], [9.411, 2.544, 11.86], [8.099, 6.227, 11.996], [6.718, 4.893, 7.494], [4.509, 2.993, 8.207], [5.896, 2.899, 9.03], [7.6, 8.615, 7.592], [0.275, 1.789, 12.505], [5.509, 6.15, 11.516], [7.522, 9.723, 10.095], [5.556, 5.339, 5.157], [1.045, 4.351, 5.818], [3.92, 9.808, 9.797], [8.348, 3.036, 8.158], [1.243, 9.675, 5.431], [7.379, 4.691, 10.106], [2.174, 4.195, 12.071], [0.204, 8.68, 6.208], [3.559, 8.075, 11.756], [1.886, 3.022, 17.243], [2.39, 10.458, 11.936], [9.366, 7.918, 9.582], [4.457, 6.346, 7.277], [0.656, 2.046, 17.826], [3.958, 6.564, 11.278], [7.862, 9.688, 6.377], [9.864, 2.401, 6.12], [1.563, 4.285, 10.546], [4.021, 10.445, 8.317], [7.293, 3.114, 5.709], [2.915, 6.08, 5.184], [0.82, 3.08, 9.76], [3.371, 5.82, 8.339], [4.822, 3.277, 6.628], [7.117, 3.914, 8.738], [9.823, 3.138, 10.412], [1.555, 5.878, 6.073], [6.964, 6.067, 10.841], [3.652, 4.265, 8.757], [3.831, 10.454, 5.196], [1.917, 5.953, 7.655], [3.85, 1.557, 8.406], [6.113, 4.17, 6.155], [1.765, 1.452, 11.797], [6.908, 7.204, 9.702], [8.323, 1.373, 11.542], [8.892, 9.482, 12.411], [1.891, 1.73, 6.049], [5.171, 9.845, 7.335], [1.515, 1.677, 10.204], [8.015, 0.734, 6.866], [0.844, 2.901, 6.554], [8.666, 10.371, 11.055], [9.223, 9.119, 5.699], [2.683, 10.059, 7.481], [0.941, 3.118, 8.167], [0.117, 8.958, 9.414], [7.842, 8.389, 9.184], [2.395, 0.167, 5.994], [3.196, 5.424, 12.102], [1.612, 0.749, 14.81], [8.362, 2.306, 6.687], [1.517, 8.659, 10.158], [4.749, 7.971, 5.278], [0.517, 7.113, 5.816], [4.431, 6.442, 5.662], [10.023, 10.311, 10.141], [0.293, 8.938, 7.815], [6.88, 5.116, 14.484], [5.069, 9.499, 5.736], [3.298, 9.28, 19.379], [6.491, 1.924, 19.71], [8.269, 1.976, 16.639], [3.718, 9.107, 22.024], [4.835, 7.359, 22.312], [6.2, 0.356, 23.785], [7.151, 8.172, 18.781], [3.716, 5.612, 22.024], [4.833, 0.358, 22.31], [10.025, 7.94, 20.088], [8.038, 2.687, 18.606], [7.498, 9.101, 23.413], [3.718, 2.11, 22.022], [10.4, 3.461, 20.009], [8.968, 5.605, 22.024], [6.244, 2.102, 21.826], [8.643, 0.352, 23.835], [5.412, 1.816, 17.963], [9.972, 7.137, 15.873], [2.25, 9.106, 23.417], [8.922, 9.255, 18.964], [3.394, 3.859, 23.836], [2.463, 10.156, 16.929], [9.175, 3.777, 16.537], [8.642, 3.85, 23.834], [4.832, 3.86, 22.31], [8.647, 7.353, 23.841], [7.495, 2.101, 23.411], [5.655, 9.104, 19.695], [5.488, 3.792, 20.102], [8.706, 8.024, 17.047], [2.247, 2.108, 23.412], [6.827, 8.848, 16.674], [0.951, 3.858, 23.786], [8.969, 9.101, 22.023], [3.695, 0.53, 18.419], [4.604, 0.853, 15.244], [10.087, 7.353, 22.316], [10.083, 3.853, 22.311], [0.998, 9.096, 21.833], [7.498, 5.602, 23.413], [9.789, 1.61, 15.322], [10.452, 3.484, 14.616], [3.399, 7.36, 23.843], [1.374, 8.875, 19.753], [0.401, 9.31, 18.048], [10.495, 5.903, 17.56], [3.616, 6.697, 17.096], [6.246, 9.099, 21.829], [6.206, 7.353, 23.786], [9.339, 4.333, 18.483], [5.901, 7.433, 15.844], [6.201, 3.856, 23.784], [2.247, 5.608, 23.416], [4.963, 0.538, 20.177], [0.994, 2.102, 21.828], [3.451, 8.904, 14.67], [6.152, 5.586, 19.547], [6.245, 5.603, 21.828], [8.486, 7.432, 14.325], [0.995, 5.602, 21.83], [8.086, 5.428, 19.402], [7.436, 0.053, 19.718], [3.393, 0.359, 23.835], [8.967, 2.1, 22.02], [8.862, 0.146, 17.34], [0.956, 7.352, 23.791], [0.952, 0.358, 23.786], [2.189, 4.239, 18.325], [0.368, 0.134, 16.391], [5.076, 7.222, 20.177], [10.083, 0.352, 22.311], [4.034, 6.155, 14.576], [3.233, 7.39, 15.457], [5.988, 5.314, 17.542], [10.21, 9.137, 15.068], [5.504, 5.511, 15.725], [5.325, 9.698, 17.729], [1.518, 7.111, 15.945], [5.008, 2.284, 16.226], [8.933, 3.587, 13.019], [2.402, 1.431, 19.629], [1.938, 6.042, 17.812], [0.763, 1.896, 19.867], [3.095, 0.014, 15.287], [1.103, 4.335, 13.238], [10.38, 0.349, 20.138], [1.947, 6.956, 19.337], [8.673, 9.195, 14.092], [9.7, 5.442, 14.672], [7.425, 9.914, 15.03], [1.424, 3.795, 15.928], [2.774, 2.653, 12.25], [3.186, 2.116, 17.058], [6.677, 2.34, 15.669], [8.285, 5.672, 13.622], [4.508, 3.878, 15.725]]}, "structure_after_r2SCAN": {"cell_angstrom": [10.5, 10.5, 29.0], "elements": "Si O O Si O O Si O O O O O O O O O O O Si Si O Si O O O O Si Si O O Si O O Si Si O Si O Si Si O O O O Si Si O O O O O O O Si Si O O O Si Si Si O O Si O O O Si O O O Si O Hf Hf O Hf O O O Hf O O Hf O O O O O O Hf Hf Hf O O O O Hf O Hf Hf O O Hf Hf O O Hf O Hf Hf O Hf O Hf O Hf O O O O O Hf O O Hf O O O Hf O O O O O O O O O O O Hf O Hf O Ge O O Nb O O Ge O O Nb Ge Ge O O O Ge O O O O O O Ge O", "tags": "1101100101110010011011110110010001000101000001111001001000110110100010101112221221122122211212112222111212211222211211112211221211212112212211121111111111111111111111111", "positions_angstrom": [[2.844, 9.249, 10.896], [3.586, 6.639, 9.694], [6.627, 9.704, 5.3], [9.426, 2.541, 11.832], [8.171, 6.239, 11.931], [6.718, 4.893, 7.494], [4.509, 2.993, 8.207], [5.896, 2.899, 9.024], [7.6, 8.615, 7.592], [0.297, 1.799, 12.482], [5.559, 6.215, 11.517], [7.514, 9.72, 10.082], [5.556, 5.339, 5.157], [1.045, 4.351, 5.818], [3.918, 9.798, 9.79], [8.348, 3.036, 8.158], [1.243, 9.675, 5.431], [7.37, 4.678, 10.111], [2.229, 4.178, 12.032], [0.204, 8.68, 6.208], [3.546, 8.058, 11.746], [2.052, 2.963, 17.105], [2.405, 10.446, 11.929], [9.374, 7.931, 9.59], [4.457, 6.346, 7.277], [0.812, 1.996, 17.688], [3.998, 6.567, 11.263], [7.862, 9.688, 6.377], [9.864, 2.401, 6.12], [1.598, 4.261, 10.521], [4.021, 10.445, 8.317], [7.293, 3.114, 5.709], [2.915, 6.08, 5.184], [0.84, 3.061, 9.753], [3.371, 5.82, 8.339], [4.822, 3.277, 6.628], [7.117, 3.914, 8.738], [9.842, 3.126, 10.385], [1.555, 5.878, 6.073], [7.0, 6.075, 10.824], [3.652, 4.265, 8.757], [3.831, 10.454, 5.196], [1.917, 5.953, 7.655], [3.85, 1.557, 8.406], [6.113, 4.17, 6.155], [1.791, 1.441, 11.793], [6.934, 7.179, 9.657], [8.337, 1.372, 11.522], [9.003, 9.47, 12.314], [1.891, 1.73, 6.049], [5.171, 9.845, 7.335], [1.534, 1.661, 10.2], [8.015, 0.734, 6.866], [0.844, 2.901, 6.554], [8.681, 10.386, 11.001], [9.223, 9.119, 5.699], [2.683, 10.059, 7.481], [0.941, 3.118, 8.167], [0.118, 8.973, 9.406], [7.849, 8.389, 9.178], [2.395, 0.167, 5.994], [3.278, 5.376, 12.041], [1.741, 0.755, 14.672], [8.362, 2.306, 6.687], [1.503, 8.666, 10.165], [4.749, 7.971, 5.278], [0.517, 7.113, 5.816], [4.431, 6.442, 5.662], [10.013, 10.356, 10.049], [0.293, 8.938, 7.815], [6.988, 5.099, 14.382], [5.069, 9.499, 5.736], [3.47, 9.204, 19.204], [6.645, 1.859, 19.555], [8.371, 1.9, 16.501], [3.907, 9.03, 21.866], [5.024, 7.282, 22.154], [6.389, 0.279, 23.627], [7.304, 8.103, 18.638], [3.905, 5.536, 21.866], [5.022, 0.281, 22.152], [10.2, 7.879, 19.932], [8.197, 2.614, 18.462], [7.688, 9.024, 23.255], [3.907, 2.033, 21.864], [10.57, 3.388, 19.863], [9.157, 5.528, 21.866], [6.433, 2.025, 21.668], [8.832, 0.275, 23.677], [5.587, 1.754, 17.786], [10.131, 7.095, 15.759], [2.439, 9.029, 23.259], [9.08, 9.196, 18.826], [3.583, 3.783, 23.678], [2.623, 10.1, 16.755], [9.292, 3.696, 16.394], [8.832, 3.773, 23.676], [5.022, 3.784, 22.152], [8.837, 7.277, 23.683], [7.684, 2.024, 23.253], [5.805, 9.031, 19.542], [5.662, 3.723, 19.945], [8.862, 7.983, 16.915], [2.436, 2.031, 23.254], [6.982, 8.791, 16.538], [1.14, 3.781, 23.628], [9.159, 9.024, 21.866], [3.869, 0.458, 18.243], [4.743, 0.825, 15.07], [10.276, 7.276, 22.158], [10.272, 3.776, 22.153], [1.188, 9.02, 21.675], [7.687, 5.526, 23.255], [9.902, 1.546, 15.207], [10.541, 3.436, 14.55], [3.588, 7.283, 23.685], [1.547, 8.804, 19.587], [0.57, 9.249, 17.894], [10.649, 5.829, 17.409], [3.772, 6.663, 16.926], [6.435, 9.023, 21.671], [6.395, 7.277, 23.628], [9.504, 4.247, 18.334], [6.04, 7.406, 15.687], [6.39, 3.78, 23.626], [2.436, 5.532, 23.258], [5.12, 0.477, 20.013], [1.183, 2.025, 21.67], [3.564, 8.886, 14.497], [6.323, 5.52, 19.401], [6.434, 5.526, 21.67], [8.624, 7.408, 14.224], [1.185, 5.525, 21.672], [8.256, 5.352, 19.228], [7.591, -0.012, 19.572], [3.583, 0.282, 23.677], [9.156, 2.024, 21.862], [9.021, 0.094, 17.22], [1.145, 7.276, 23.634], [1.141, 0.281, 23.628], [2.379, 4.167, 18.188], [0.513, 0.099, 16.262], [5.245, 7.146, 20.028], [10.273, 0.275, 22.153], [4.16, 6.148, 14.413], [3.367, 7.381, 15.306], [6.11, 5.277, 17.407], [10.369, 9.102, 14.932], [5.597, 5.486, 15.598], [5.493, 9.646, 17.581], [1.667, 7.054, 15.795], [5.144, 2.256, 16.056], [8.976, 3.598, 12.982], [2.563, 1.334, 19.462], [2.1, 5.962, 17.637], [0.934, 1.821, 19.714], [3.228, -0.002, 15.115], [1.158, 4.358, 13.183], [10.543, 0.281, 19.986], [2.1, 6.883, 19.154], [8.822, 9.162, 13.992], [9.798, 5.412, 14.608], [7.586, 9.899, 14.926], [1.559, 3.754, 15.814], [2.814, 2.634, 12.226], [3.345, 2.051, 16.899], [6.809, 2.334, 15.502], [8.4, 5.65, 13.541], [4.611, 3.847, 15.582]]}, "run_times": ["melt and quench of 2 cells with the learned potential PET-MAD, 64 runs (169 atoms): 3,325 to 6,371 s each on 4 vCPUs (AMD EPYC, Intel Xeon).", "r²SCAN relaxation, 128 runs (169 atoms): 109 to 1,990 s each on 16 vCPUs (AMD EPYC, Intel Xeon).", "HSE06 single point, 4 runs (169 atoms): 419 to 728 s each on 16 vCPUs (AMD EPYC, Intel Xeon)."]}